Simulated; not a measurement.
{"film": "amorphous In–Ga–Zn oxide (In:Ga:Zn = 2:1:2)", "defect": "an oxygen vacancy", "method": "Plane-wave PAW DFT in VASP 6.6.1, with the potentials In_d, Ga_d_GW, Zn, O and H, at 450 eV, in a periodic amorphous cell of about 72 metal atoms, made self-consistent at the one k-point (¼, ¼, ¼). Each run begins with a rough one in PBEsol, which in a charged cell gives a BRMIX warning, as it starts from neutral atoms. Every run is a single point at a structure that r²SCAN relaxed in our DFT code, in a cell that a learned potential had quenched. A defect's structure is a minimum from a search about one site. It needn't be the lowest there, nor its charge the stable one. The cell has one defect for about 100 O, and a uniform background cancels any charge. Its O are matched to the perfect film's by the least movement, which also names any vacant site, and a distance from the defect is from the nearest of that site and its H. The O K edge is the absorption of X-rays by one O's 1s electron, in the dipole approximation, as the mean of three polarisations. The cell is made self-consistent, without spin, with a whole 1s electron or half of one taken from that O and from the cell, in the meta-GGA r²SCAN or LAK. With that density held, the empty levels are found at four special k-points. A line's energy is its level, plus the cost in total energy of the whole hole in the same functional, plus one constant for each method, which puts crystalline ZnO's highest peak at 537.6 eV, the median of seven published spectra, which span 1.1 eV. Lines are Gaussians, 1 eV wide at half height, and there are no vibrations or excitations of a second electron. Everything is for 528 to 548 eV. The edge is where the cross-section first reaches 0.25 Mb, the mean energy is weighted by it, and a peak is a maximum that stands out by 3% of the highest. An initial-state shift is the depth of r²SCAN's 1s level with no hole, less the mean in the perfect cell. For that, the levels of the half of the atoms that lie furthest from the defect are aligned with the perfect cell's. The O is the hydroxyl's, or at a vacancy the one within 4 Å whose level the vacancy changes most, up or down. It's compared with the O at the same site of the perfect film. A film's spectrum would be the mean over all its O. The initial-state shifts aren't corrected for the charged defect's periodic images or background. In, Ga and Zn count as bonded to O within 2.65, 2.35 and 2.5 Å, and to H within 2.45, 2.2 and 2.25, and H to O within 1.3.", "film's_making": "The film is modelled by 7 cubic, periodic and stoichiometric cells of 161 atoms, with no surface and no hydrogen of their own. A learned potential cooled each from a melt, at 10 K/ps from 1,900 to 700 K, at no pressure. 1 more of this film's cells was dropped for beginning to crystallise. r²SCAN relaxed the cells to zero pressure, though a cube keeps a shear stress of about 1 GPa, and aged them: it put a vacancy (neutral, and +2) or a proton at each O, or a hydride beside each metal atom, relaxed, undid that and relaxed again, and kept any form that was over 0.04 eV lower with no O–O or metal–metal bond. A wider search can still find lower ones. A sputtered or ALD film isn't made so, and its structure may differ.", "known_errors": "At three sites in r²SCAN with a whole hole, a 3×3×3 mesh in place of the four k-points changed the cross-section by 1% on average, and moved the edge and peaks by at most 0.1 eV, though a faint peak can come or go. No larger cell was tried, and no second code has repeated a spectrum.", "lab_check": "Six measured peaks of crystalline β-Ga₂O₃, In₂O₃ and Mg(OH)₂ were compared with our nearest ones. On the scale that we had fixed beforehand, from the highest peaks of ZnO and MgO, r²SCAN's with a whole hole were 1.0 eV off on average, or 30% of the peaks' spacing, which misses our bar of 15%. That matched different peaks of MgO, so after seeing the spectra we set the scale here on ZnO alone. On it the miss is 0.5 eV (15%) with a whole hole in either functional, which is no fresh test. Half a hole does as well on the oxides, but gives no separate first peak in the hydroxide. The heights weren't checked, and we found no measured spectrum of a film like these or of a defect.", "series": "O K edges: oxygen vacancies in amorphous In–Ga–Zn oxide (In:Ga:Zn = 2:1:2)", "cell": {"name": "cell 4, site 117", "atoms_with_no_defect": "In28 Ga14 Zn28 O91", "side_Å": 12.72, "film's_density_g/cm³": 6.03}, "charge": "+2", "metals_about_the_vacant_site_in_the_perfect_film": "In2Zn2", "atoms_within_4_Å_of_the_defect_or_described_below,_by_their_numbers_in_this_cell,_xyz_in_Å": "the vacant site: 0.00 0.00 0.00; O 153: 2.08 -0.99 0.77; In 26: 1.59 -1.38 -1.22; Zn 49: 1.23 -0.17 2.42; In 18: -0.50 1.07 -2.53; O 144: 0.39 -0.76 -2.73; O 149: -2.30 -2.06 0.64; Zn 47: -2.21 -0.80 2.11; O 111: -0.42 -0.66 3.08; O 87: -2.38 -0.07 -2.12; O 155: 2.89 0.50 -1.41; O 115: 1.04 2.46 -2.24; O 90: -0.78 3.45 0.27; O 109: 0.48 -3.30 -1.25; In 4: 3.43 0.91 0.57; O 79: 2.38 1.35 2.43; O 154: -2.75 1.01 2.20; Zn 61: -1.47 -3.50 -0.31", "about_this_form": ["The film doesn't go back once this defect is undone, so its changes include a lasting rearrangement."], "O": "atom 153", "is": "the most changed O within 4 Å", "neighbours_(and_how_many_O_each_metal_has)": "Zn at 2.03 Å (4 O), In at 2.09 Å (5 O), In at 2.12 Å (5 O), In at 2.34 Å (6 O)", "from_the_defect_Å": 2.43, "in_the_perfect_film": "In at 2.07 Å (5 O), Zn at 2.08 Å (4 O), In at 2.11 Å (6 O), In at 2.18 Å (6 O)", "moved_from_there_Å": 0.44, "initial-state_shift_in_r²SCAN_eV": 0.6, "of_which_the_change_from_the_perfect_film_eV": 0.51, "absorption_in_the_perfect_film": {"cross-section_in_Mb_at_every_0.5_eV_from_528_eV": {"r²SCAN, whole hole": "0.00 0.00 0.00 0.00 0.00 0.01 0.03 0.11 0.25 0.43 0.64 0.87 1.00 0.85 0.69 0.69 0.79 0.85 0.90 0.95 0.92 0.85 0.81 0.70 0.57 0.52 0.50 0.44 0.37 0.32 0.30 0.29 0.29 0.29 0.29 0.27 0.25 0.26 0.27 0.28 0.30", "r²SCAN, half a hole": "0.00 0.00 0.00 0.00 0.01 0.03 0.08 0.17 0.29 0.42 0.58 0.86 1.01 0.82 0.70 0.76 0.81 0.86 0.98 1.12 1.13 1.13 1.07 0.91 0.77 0.72 0.68 0.58 0.48 0.43 0.39 0.38 0.36 0.36 0.34 0.31 0.30 0.30 0.30 0.31 0.35", "LAK, whole hole": "0.00 0.00 0.00 0.00 0.00 0.01 0.04 0.12 0.26 0.43 0.63 0.85 0.95 0.81 0.70 0.74 0.81 0.84 0.87 0.89 0.83 0.77 0.76 0.68 0.54 0.49 0.47 0.43 0.37 0.32 0.30 0.29 0.28 0.28 0.29 0.27 0.25 0.26 0.27 0.28 0.30"}, "peaks_in_eV_(and_Mb)": {"r²SCAN, whole hole": "533.9 (1.00), 537.6 (0.95)", "r²SCAN, half a hole": "533.9 (1.01), 537.8 (1.14)", "LAK, whole hole": "533.9 (0.96), 537.4 (0.89)"}, "edge_eV": {"r²SCAN, whole hole": 532.01, "r²SCAN, half a hole": 531.85, "LAK, whole hole": 531.98}, "mean_energy_eV": {"r²SCAN, whole hole": 538.31, "r²SCAN, half a hole": 538.57, "LAK, whole hole": 538.3}}, "absorption_with_the_defect": {"cross-section_in_Mb_at_every_0.5_eV_from_528_eV": {"r²SCAN, whole hole": "0.00 0.00 0.00 0.00 0.00 0.01 0.06 0.17 0.41 0.68 0.84 0.92 0.96 1.00 1.04 0.81 0.62 0.66 0.77 0.79 0.68 0.56 0.51 0.49 0.47 0.43 0.39 0.38 0.37 0.35 0.33 0.32 0.33 0.36 0.37 0.39 0.41 0.40 0.39 0.39 0.39", "r²SCAN, half a hole": "0.00 0.00 0.00 0.00 0.01 0.03 0.10 0.26 0.46 0.63 0.79 0.95 0.99 1.06 1.13 0.94 0.79 0.84 1.00 1.01 0.84 0.72 0.67 0.65 0.60 0.54 0.50 0.48 0.45 0.40 0.38 0.39 0.41 0.41 0.43 0.45 0.46 0.44 0.43 0.42 0.41", "LAK, whole hole": "0.00 0.00 0.00 0.00 0.00 0.03 0.09 0.22 0.46 0.71 0.83 0.91 0.95 1.00 0.97 0.73 0.60 0.66 0.75 0.74 0.61 0.52 0.49 0.48 0.45 0.40 0.37 0.35 0.34 0.33 0.32 0.31 0.33 0.37 0.38 0.40 0.41 0.40 0.39 0.38 0.38"}, "peaks_in_eV_(and_Mb)": {"r²SCAN, whole hole": "534.9 (1.05), 537.3 (0.80)", "r²SCAN, half a hole": "534.9 (1.14), 537.3 (1.04), 545.9 (0.46)", "LAK, whole hole": "534.7 (1.02), 537.2 (0.76)"}, "edge_eV": {"r²SCAN, whole hole": 531.69, "r²SCAN, half a hole": 531.49, "LAK, whole hole": 531.58}, "mean_energy_eV": {"r²SCAN, whole hole": 538.34, "r²SCAN, half a hole": 538.46, "LAK, whole hole": 538.29}}, "change_from_the_perfect_film_eV": {"edge": {"r²SCAN, whole hole": -0.32, "r²SCAN, half a hole": -0.36, "LAK, whole hole": -0.4}, "mean energy": {"r²SCAN, whole hole": 0.03, "r²SCAN, half a hole": -0.1, "LAK, whole hole": -0.01}}, "run_times": ["r²SCAN ground state, with core levels and field gradients, in VASP, 2 runs (160 to 161 atoms): 501 to 863 s each on 16 vCPUs (Intel Xeon).", "r²SCAN single point with a core hole, and its absorption at that density, in VASP, 2 runs (160 to 161 atoms): 1,687 to 1,837 s each on 16 vCPUs (AMD EPYC, Intel Xeon).", "r²SCAN single point with half a core hole, and its absorption at that density, in VASP, 2 runs (160 to 161 atoms): 1,161 to 2,030 s each on 16 vCPUs (AMD EPYC, Intel Xeon).", "LAK single point with a core hole, and its absorption at that density, in VASP, 2 runs (160 to 161 atoms): 2,142 to 2,191 s each on 16 vCPUs (AMD EPYC).", "LAK ground state, with core levels and field gradients, in VASP, 2 runs (160 to 161 atoms): 782 to 796 s each on 16 vCPUs (AMD EPYC)."]}